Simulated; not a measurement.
{"formula": "MnH2Se2", "space_group": "C2/m", "property": "orbital make-up of the electronic states", "method": {"name": "r²SCAN+rVV10, with Löwdin's projections of the states", "program": "our DFT code", "known_error": "In our tests on 61 crystals, our DFT code and VASP agreed within 0.05 eV on a centre and 1 point on a share nine times in ten, but another choice of orbitals often changes a share by 10 to 60% of itself, and typically moves a centre by 0.1 eV, or by 0.3 for an early metal's d and 0.7 for a metal's p."}, "notes": ["Our DFT code projects the states on free atoms' orbitals, made orthogonal by Löwdin's method, and our own script averages over energy, so counts and shares are approximate.", "A shell's centre is the mean energy of the middle 80% of its filled states, over all its element's atoms, and its marks are the means around their 10% and 90% points. Its count includes its share of the bonds, so a formally empty shell has one too.", "Energies are from the Fermi level, and states are counted down to −12 eV, or −17 for Se 4p. A shell may have gaps between its marks, so its centre is a mean and needn't be a level. Weight in a distant band can pull a mark far out, and the centre too.", "Densities of states are of both spins, and are converged to about 5%, except beside narrow peaks and in dips. Those at the Fermi level are averaged over about 0.1 eV, so beside a steep edge they take in its tail.", "The rest of the states lies in shells that aren't named, such as most elements' outer s, or in no orbital, as between the atoms. Most metals' empty p shells aren't projected on, so their neighbours' counts and shares take in part of that weight.", "These states are calculated without spin–orbit coupling, which would split Se 4p.", "The remaining notes are on the crystal's structure and ground state.", "r²SCAN+rVV10 can give a metal moments that are too large, or that the real one lacks, and can choose the wrong order."], "caution": "The crystal's structure or ground state is in some doubt; see the notes after the results.", "structure": {"cell": {"a": 6.112, "b": 3.532, "c": 8.641, "beta": 90.95}, "sites": [["Mn", "2a", 0, 0, 0], ["H", "4i", 0.0453, 0, 0.5294], ["Se", "4i", 0.3297, 0, 0.8378]], "relaxed_in": "r²SCAN+rVV10", "starting_structure": "a calculated one from the Alexandria database"}, "values": {"filled_shells": {"Mn 3d": {"electrons_per_atom": 5.3, "centre_eV": -3.86, "lower_mark_eV": -5.2, "upper_mark_eV": -2.4}, "H 1s": {"electrons_per_atom": 1.0, "centre_eV": -5.77, "lower_mark_eV": -6.2, "upper_mark_eV": -5.1}, "Se 4p": {"electrons_per_atom": 4.5, "centre_eV": -3.3, "lower_mark_eV": -5.4, "upper_mark_eV": -1.3}}, "states_at_the_fermi_level_per_eV_per_atom": 0.087, "mean_states_per_eV_per_atom_in_ranges_from_the_fermi_level": {"−1.5 to 0 eV": 0.19, "−0.3 to 0 eV": 0.053, "0 to 0.3 eV": 0.2, "0 to 1.5 eV": 0.54}, "shares_at_the_fermi_level_percent": {"Se 4p": 72, "Mn 3d": 25, "the rest": 3}, "states_at_the_fermi_level_per_eV_per_atom_of_its_element": {"Mn 3d": 0.11, "H 1s": 0.001, "Se 4p": 0.16}}, "ground_state": {"method": "r²SCAN+rVV10", "program": "our DFT code", "energy_above_hull_meV_per_atom": 23, "magnetic_order": "ferromagnetic", "kind_of_order_is_decided_in_this_method": false}, "notes_on_the_results": {"notes": ["Within 1.5 eV of the Fermi level the density of states, per eV and atom and averaged over about 0.1 eV, is highest (0.96) at +1.35 eV. Within 1.5 eV of the Fermi level it is lowest (0.053) at −0.15 eV.", "The remaining notes are on the crystal's structure and ground state.", "The magnetic order is undecided, since the lowest states are too close to rank with confidence.", "The ground state's bands, in r²SCAN+rVV10, touch or overlap only slightly, and that functional can close a real gap."]}, "run_times": {"this_property": ["Our DFT code, r²SCAN+rVV10 single point with density of states (5 atoms, 576 k-points, 3,528-point k-mesh for the density of states, spin-polarised): 23 s on 16 vCPUs (AMD EPYC)."]}}